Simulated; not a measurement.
{"series": "added Br, on bare Ir(111)", "what_changes": "the coverage", "about": "These values are gathered from the members' own records, and the series may have further members that aren't given here. A pair of members is compared in the methods that have both. The methods disagree on it if two put it in opposite orders, each by more than any stated margin, and it's otherwise too close to tell if one is within that margin. Signs are counted likewise. A percentage is null where the mean size is within the margin. Agreement between methods doesn't show that they're right.", "quantities": [{"quantity": "the mean energy of 1/2 Br₂(g) → Br(surface), in eV", "methods_and_checks": ["r²SCAN+rVV10, on the lowest structures that a search on learned potentials and DFT's relaxations found. A mean or a change counts from the starting surface. RPBE and rev-vdW-DF2 are single points on the r²SCAN+rVV10 structures and lattice, and of those only rev-vdW-DF2 has dispersion. The cell keeps the untreated lattice, so a modified layer can be strained. Energies have no zero-point, thermal or spin–orbit terms, and none is a barrier. Against measurements, r²SCAN+rVV10 overbound atoms on metals by a mean 12% of their bonds (28% for halogens), where RPBE erred by 5%, and its shifts of levels were off by 38%. Both missed our marks."], "members": [{"member": "1.3 per nm², or 1/12 for each (1×1) cell of the unreconstructed face", "note": "The added atoms lie on the surface, and break none of its back bonds.", "r²SCAN+rVV10": -2.11, "RPBE": -1.24, "rev-vdW-DF2": -1.81}, {"member": "3.9 per nm², or 1/4 for each (1×1) cell of the unreconstructed face", "note": "The added atoms lie on the surface, and break none of its back bonds.", "r²SCAN+rVV10": -2.02, "RPBE": -1.16, "rev-vdW-DF2": -1.73}, {"member": "5.2 per nm², or 1/3 for each (1×1) cell of the unreconstructed face", "note": "The added atoms lie on the surface, and break none of its back bonds.", "r²SCAN+rVV10": -1.99, "RPBE": -1.12, "rev-vdW-DF2": -1.7}, {"member": "7.9 per nm², or 1/2 for each (1×1) cell of the unreconstructed face", "note": "The added atoms lie on the surface, and break none of its back bonds.", "r²SCAN+rVV10": -1.72, "RPBE": -0.87, "rev-vdW-DF2": -1.49}, {"member": "11.8 per nm², or 3/4 for each (1×1) cell of the unreconstructed face", "note": "Back bonds broken in the cell: 9. Added atoms that lie beneath a neighbour: 3. Atoms other than H, N, O, S and halogens that lie over 1.2 Å from the starting places that they best match: 1 Ir (up to 5.5 Å; 1 lifted by over 1.5 Å, and at most 3.8).", "r²SCAN+rVV10": -1.29, "RPBE": -0.59, "rev-vdW-DF2": -1.09}, {"member": "15.7 per nm², or 1 for each (1×1) cell of the unreconstructed face", "note": "Back bonds broken in the cell: 17. Added atoms that lie beneath a neighbour: 5. Atoms other than H, N, O, S and halogens that lie over 1.2 Å from the starting places that they best match: 2 Ir (up to 5.8 Å; 2 lifted by over 1.5 Å, and at most 3.8).", "r²SCAN+rVV10": -1.09, "RPBE": -0.44, "rev-vdW-DF2": -0.92}], "agreement": {"margin": 0.03, "all methods": {"on_each_member's_sign": {"agree": 6, "disagree": 0}, "on_each_pair's_order": {"agree": 14, "disagree": 0, "too_close_to_tell": 1}}, "RPBE against r²SCAN+rVV10": {"on_each_member's_sign": {"agree": 6, "disagree": 0}, "on_each_pair's_order": {"agree": 14, "disagree": 0, "too_close_to_tell": 1}, "mean_difference": 0.8, "mean_absolute_difference_as_percent_of_the_mean_size": 47.0, "mean_absolute_difference_in_changes_between_members_as_percent_of_their_mean_size": 21.4}, "rev-vdW-DF2 against r²SCAN+rVV10": {"on_each_member's_sign": {"agree": 6, "disagree": 0}, "on_each_pair's_order": {"agree": 14, "disagree": 0, "too_close_to_tell": 1}, "mean_difference": 0.247, "mean_absolute_difference_as_percent_of_the_mean_size": 14.5, "mean_absolute_difference_in_changes_between_members_as_percent_of_their_mean_size": 13.0}}}, {"quantity": "the change of the work function, in eV", "methods_and_checks": [{"for": ["1.3 per nm², or 1/12 for each (1×1) cell of the unreconstructed face", "3.9 per nm², or 1/4 for each (1×1) cell of the unreconstructed face", "5.2 per nm², or 1/3 for each (1×1) cell of the unreconstructed face", "7.9 per nm², or 1/2 for each (1×1) cell of the unreconstructed face"], "about": "r²SCAN+rVV10, on the lowest structures that a search on learned potentials and DFT's relaxations found. A mean or a change counts from the starting surface. RPBE and rev-vdW-DF2 are single points on the r²SCAN+rVV10 structures and lattice, and of those only rev-vdW-DF2 has dispersion. The cell keeps the untreated lattice, so a modified layer can be strained. Energies have no zero-point, thermal or spin–orbit terms, and none is a barrier. Against measurements, r²SCAN+rVV10 overbound atoms on metals by a mean 12% of their bonds (28% for halogens), where RPBE erred by 5%, and its shifts of levels were off by 38%. Both missed our marks."}, {"for": ["11.8 per nm², or 3/4 for each (1×1) cell of the unreconstructed face", "15.7 per nm², or 1 for each (1×1) cell of the unreconstructed face"], "about": "r²SCAN+rVV10, on the lowest structures that a search on learned potentials and DFT's relaxations found. A mean or a change counts from the starting surface. RPBE and rev-vdW-DF2 are single points on the r²SCAN+rVV10 structures and lattice, and of those only rev-vdW-DF2 has dispersion. The cell keeps the untreated lattice, so a modified layer can be strained. Energies have no zero-point, thermal or spin–orbit terms, and none is a barrier. Against measurements, r²SCAN+rVV10 overbound atoms on metals by a mean 12% of their bonds (28% for halogens), where RPBE erred by 5%, and its shifts of levels were off by 38%. Both missed our marks. A rebuilt layer's shift of levels depends on the structure that its search ended in, which all the methods share. In 76 such layers a second search moved it by a mean 22% (0.24 eV) in r²SCAN+rVV10, and by up to 2 eV, with a change of sign. It moved 78 plain overlayers' shifts by a mean 4%, and seven of those by 0.05 to 0.5 eV."}], "members": [{"member": "1.3 per nm², or 1/12 for each (1×1) cell of the unreconstructed face", "r²SCAN+rVV10": -0.44, "RPBE": -0.44, "rev-vdW-DF2": -0.47}, {"member": "3.9 per nm², or 1/4 for each (1×1) cell of the unreconstructed face", "r²SCAN+rVV10": -0.97, "RPBE": -0.94, "rev-vdW-DF2": -1.03}, {"member": "5.2 per nm², or 1/3 for each (1×1) cell of the unreconstructed face", "r²SCAN+rVV10": -1.11, "RPBE": -1.08, "rev-vdW-DF2": -1.18}, {"member": "7.9 per nm², or 1/2 for each (1×1) cell of the unreconstructed face", "r²SCAN+rVV10": -0.17, "RPBE": -0.24, "rev-vdW-DF2": -0.36}, {"member": "11.8 per nm², or 3/4 for each (1×1) cell of the unreconstructed face", "r²SCAN+rVV10": 0.74, "RPBE": 0.66, "rev-vdW-DF2": 0.48}, {"member": "15.7 per nm², or 1 for each (1×1) cell of the unreconstructed face", "r²SCAN+rVV10": 1.01, "RPBE": 0.89, "rev-vdW-DF2": 0.71}], "agreement": {"margin": 0.03, "all methods": {"on_each_member's_sign": {"agree": 6, "disagree": 0}, "on_each_pair's_order": {"agree": 15, "disagree": 0}}, "RPBE against r²SCAN+rVV10": {"on_each_member's_sign": {"agree": 6, "disagree": 0}, "on_each_pair's_order": {"agree": 15, "disagree": 0}, "mean_difference": -0.035, "mean_absolute_difference_as_percent_of_the_mean_size": 7.4, "mean_absolute_difference_in_changes_between_members_as_percent_of_their_mean_size": 7.2}, "rev-vdW-DF2 against r²SCAN+rVV10": {"on_each_member's_sign": {"agree": 6, "disagree": 0}, "on_each_pair's_order": {"agree": 15, "disagree": 0}, "mean_difference": -0.152, "mean_absolute_difference_as_percent_of_the_mean_size": 20.5, "mean_absolute_difference_in_changes_between_members_as_percent_of_their_mean_size": 12.9}}}, {"quantity": "the energy to take off Ir(g), in eV", "methods_and_checks": ["r²SCAN+rVV10. Each value is one local removal from the lowest structure that a search found, with ligands from within 5 Å. What stays behind was only relaxed, so a value is an upper bound, and can jump by several eV between members with the atom that was within reach and how well its hole heals. All the methods share those structures, so their agreement doesn't make such a jump a trend in etching. None has been checked against a measurement. RPBE and rev-vdW-DF2 are single points on the r²SCAN+rVV10 structures and lattice, and of those only rev-vdW-DF2 has dispersion. The cell keeps the untreated lattice, so a modified layer can be strained. Energies have no zero-point, thermal or spin–orbit terms, and none is a barrier."], "members": [{"member": "1.3 per nm², or 1/12 for each (1×1) cell of the unreconstructed face", "note": "Bonds cut: 9 Ir–Ir and 1 Ir–Br.", "r²SCAN+rVV10": 9.0, "RPBE": 7.6, "rev-vdW-DF2": 8.97}, {"member": "3.9 per nm², or 1/4 for each (1×1) cell of the unreconstructed face", "note": "Bonds cut: 9 Ir–Ir and 1 Ir–Br.", "r²SCAN+rVV10": 8.48, "RPBE": 7.02, "rev-vdW-DF2": 8.46}, {"member": "5.2 per nm², or 1/3 for each (1×1) cell of the unreconstructed face", "note": "Bonds cut: 9 Ir–Ir and 1 Ir–Br.", "r²SCAN+rVV10": 8.29, "RPBE": 6.86, "rev-vdW-DF2": 8.29}], "agreement": {"margin": 0.03, "all methods": {"on_each_member's_sign": {"agree": 3, "disagree": 0}, "on_each_pair's_order": {"agree": 3, "disagree": 0}}, "RPBE against r²SCAN+rVV10": {"on_each_member's_sign": {"agree": 3, "disagree": 0}, "on_each_pair's_order": {"agree": 3, "disagree": 0}, "mean_difference": -1.43, "mean_absolute_difference_as_percent_of_the_mean_size": 16.6, "mean_absolute_difference_in_changes_between_members_as_percent_of_their_mean_size": 8.5}, "rev-vdW-DF2 against r²SCAN+rVV10": {"on_each_member's_sign": {"agree": 3, "disagree": 0}, "on_each_pair's_order": {"agree": 3, "disagree": 0}, "mean_difference": -0.0167, "mean_absolute_difference_as_percent_of_the_mean_size": 0.2, "mean_absolute_difference_in_changes_between_members_as_percent_of_their_mean_size": 4.2}}}, {"quantity": "the energy to take off IrBr₃(g), in eV", "methods_and_checks": ["r²SCAN+rVV10. Each value is one local removal from the lowest structure that a search found, with ligands from within 5 Å. What stays behind was only relaxed, so a value is an upper bound, and can jump by several eV between members with the atom that was within reach and how well its hole heals. All the methods share those structures, so their agreement doesn't make such a jump a trend in etching. None has been checked against a measurement. RPBE and rev-vdW-DF2 are single points on the r²SCAN+rVV10 structures and lattice, and of those only rev-vdW-DF2 has dispersion. The cell keeps the untreated lattice, so a modified layer can be strained. Energies have no zero-point, thermal or spin–orbit terms, and none is a barrier."], "members": [{"member": "3.9 per nm², or 1/4 for each (1×1) cell of the unreconstructed face", "note": "Bonds cut: 9 Ir–Ir and 8 Ir–Br. It had 1 of its 3 ligands, and took 2 from other atoms.", "r²SCAN+rVV10": 9.01, "RPBE": 5.77, "rev-vdW-DF2": 8.2}, {"member": "5.2 per nm², or 1/3 for each (1×1) cell of the unreconstructed face", "note": "Bonds cut: 9 Ir–Ir and 8 Ir–Br. It had 1 of its 3 ligands, and took 2 from other atoms. With the rest in its lowest known form it would be 8.40 eV in r²SCAN+rVV10.", "r²SCAN+rVV10": 8.74, "RPBE": 5.46, "rev-vdW-DF2": 7.94}, {"member": "7.9 per nm², or 1/2 for each (1×1) cell of the unreconstructed face", "note": "Bonds cut: 9 Ir–Ir and 6 Ir–Br. It had 1 of its 3 ligands, and took 2 from other atoms. With the rest in its lowest known form it would be 6.29 eV in r²SCAN+rVV10.", "r²SCAN+rVV10": 6.66, "RPBE": 3.4, "rev-vdW-DF2": 6.17}, {"member": "11.8 per nm², or 3/4 for each (1×1) cell of the unreconstructed face", "note": "Bonds cut: 3 Ir–Br. It had 3 of its 3 ligands already.", "r²SCAN+rVV10": 3.32, "RPBE": 1.4, "rev-vdW-DF2": 3.06}, {"member": "15.7 per nm², or 1 for each (1×1) cell of the unreconstructed face", "note": "Bonds cut: 4 Ir–Br. It had 3 of its 3 ligands already.", "r²SCAN+rVV10": 3.84, "RPBE": 1.12, "rev-vdW-DF2": 3.51}], "agreement": {"margin": 0.03, "all methods": {"on_each_member's_sign": {"agree": 5, "disagree": 0}, "on_each_pair's_order": {"agree": 9, "disagree": 1}}, "RPBE against r²SCAN+rVV10": {"on_each_member's_sign": {"agree": 5, "disagree": 0}, "on_each_pair's_order": {"agree": 9, "disagree": 1}, "mean_difference": -2.88, "mean_absolute_difference_as_percent_of_the_mean_size": 45.7, "mean_absolute_difference_in_changes_between_members_as_percent_of_their_mean_size": 20.0}, "rev-vdW-DF2 against r²SCAN+rVV10": {"on_each_member's_sign": {"agree": 5, "disagree": 0}, "on_each_pair's_order": {"agree": 10, "disagree": 0}, "mean_difference": -0.538, "mean_absolute_difference_as_percent_of_the_mean_size": 8.5, "mean_absolute_difference_in_changes_between_members_as_percent_of_their_mean_size": 9.6}}}, {"quantity": "the energy to take off IrBr₂(g), in eV", "methods_and_checks": ["r²SCAN+rVV10. Each value is one local removal from the lowest structure that a search found, with ligands from within 5 Å. What stays behind was only relaxed, so a value is an upper bound, and can jump by several eV between members with the atom that was within reach and how well its hole heals. All the methods share those structures, so their agreement doesn't make such a jump a trend in etching. None has been checked against a measurement. RPBE and rev-vdW-DF2 are single points on the r²SCAN+rVV10 structures and lattice, and of those only rev-vdW-DF2 has dispersion. The cell keeps the untreated lattice, so a modified layer can be strained. Energies have no zero-point, thermal or spin–orbit terms, and none is a barrier."], "members": [{"member": "11.8 per nm², or 3/4 for each (1×1) cell of the unreconstructed face", "note": "Bonds cut: 3 Ir–Br. It had 2 of its 2 ligands already.", "r²SCAN+rVV10": 3.27, "RPBE": 2.21, "rev-vdW-DF2": 3.33}, {"member": "15.7 per nm², or 1 for each (1×1) cell of the unreconstructed face", "note": "Bonds cut: 4 Ir–Br. It had 2 of its 2 ligands already.", "r²SCAN+rVV10": 3.69, "RPBE": 1.87, "rev-vdW-DF2": 3.65}], "agreement": {"margin": 0.03, "all methods": {"on_each_member's_sign": {"agree": 2, "disagree": 0}, "on_each_pair's_order": {"agree": 0, "disagree": 1}}, "RPBE against r²SCAN+rVV10": {"on_each_member's_sign": {"agree": 2, "disagree": 0}, "on_each_pair's_order": {"agree": 0, "disagree": 1}, "mean_difference": -1.44, "mean_absolute_difference_as_percent_of_the_mean_size": 41.4, "mean_absolute_difference_in_changes_between_members_as_percent_of_their_mean_size": 181.0}, "rev-vdW-DF2 against r²SCAN+rVV10": {"on_each_member's_sign": {"agree": 2, "disagree": 0}, "on_each_pair's_order": {"agree": 1, "disagree": 0}, "mean_difference": 0.01, "mean_absolute_difference_as_percent_of_the_mean_size": 1.4, "mean_absolute_difference_in_changes_between_members_as_percent_of_their_mean_size": 23.8}}}]}